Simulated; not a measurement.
{"material": "amorphous SiO₂/largely crystalline HfO₂ with an oxide layer of 75% Zr and 25% Hg", "family": "dipole layers between amorphous silica and largely crystalline hafnia", "design": {"dopant": "Zr", "codopant": "Hg", "share": 25}, "added_cations_1e14_per_cm2": {"Hg": 1.81, "Zr": 5.44}, "method": "Learned potentials made this structure. NEP89 quenched the two films, and PET-MAD relaxed them, and then, with every mass set to 25 u, melted the middle of the stack at 5000 K, held it at 3200 K for 4.5 ps, cooled it to 1400 K in 9 ps and then to 100 K, and relaxed it. r²SCAN at 500 eV (PAW, Γ point, dipole correction) then relaxed it for up to 12 steps, towards 0.12 eV/Å. Atoms tagged 0 stayed where the potentials put them, and those tagged 2 moved as one body. The undoped stacks' and crystalline oxides' values were calculated beforehand in the DFT code, with the same PAW files. A threshold shift is the vacuum step of a blank, which is the same stack with a layer of HfO₂, less this stack's.", "check_against_measurements": "This method missed its check: for six elements, differences between mean shifts were 0.32 V off, where 0.25 was allowed and predicting no change gives 0.44. That supports a large change's direction, and not its size. The other quantities are unchecked. No measured shift was compared for Hg. No measured shift was compared for Zr.", "limits": "There is no silicon channel, gate metal or fixed charge, and the layer was put at the interface by hand. The potentials have no explicit long-range electrostatics. PET-MAD's energies favour large dipoles more than r²SCAN's do, so it probably exaggerates differences between layers. The slab's free faces can set its gap. The melt's height is fixed by an assumed volume for each oxide, which the added thickness mostly repeats.", "note": "This is one small glass. Its step scatters from glass to glass by 0.6 to 1.2 V, depending on the layer, so only the mean of many is a prediction. A state's shares are as the DFT code divides it among the atoms, and another division would give other shares.", "zero_of_the_shifts": "The blank only adds HfO₂ to HfO₂, which should shift nothing, yet its vacuum step lies 0.26 ± 0.05 V from that of the stack with no layer, for an unknown cause. So the zero of these shifts is unsure by about that much, and those from the blank were mostly more negative than the measured ones.", "threshold_shift_of_all_cells_V": {"mean": -0.465, "standard_error": 0.078, "cells": 104, "mean_from_the_stack_with_no_layer": -0.166}, "r2SCAN": {"vacuum_step_hafnia_less_silica_eV": -1.147, "slab_gap_eV": 3.225, "highest_filled_state_shares": {"Si": 0.0, "O": 0.75, "Hf": 0.05, "Zr": 0.0, "Hg": 0.2}, "lowest_empty_state_shares": {"Si": 0.0, "O": 0.49, "Hf": 0.14, "Zr": 0.03, "Hg": 0.34}, "threshold_shift_V": -0.77, "largest_force_left_eV_per_angstrom": 0.089, "dopants": {"Hg": {"effective_coordination_number": 3.19, "oxygen_bond_angstrom": 2.116, "share_of_its_oxygens_on_Si": 0.17, "share_of_its_oxygens_on_Hf": 0.67}, "Zr": {"effective_coordination_number": 5.1, "oxygen_bond_angstrom": 2.075, "share_of_its_oxygens_on_Si": 0.36, "share_of_its_oxygens_on_Hf": 0.68}}, "Si_O_Si_bridges": 42, "oxygens_on_one_Si": 12, "O_O_bonds": 0}, "structure_from_the_learned_potentials": {"cell_angstrom": [10.5, 10.5, 29.0], "elements": "Si Si O O Si O Si O O O O O Si O O O Si O O O O Si O O Si O O O O O Si O O O O O O Si O O Si O O O Si O O O O O O Si O Si O O O Si O Si Si O Si Si Si Si Si O Si O Si O O O O Hf O Hf O O Hf O O Hf Hf Hf O Hf Hf O Hf O O O O O O O O Hf Hf O O O Hf Hf O Hf O O O O O Hf O O Hf Hf O O O Hf O O O O O Hf O O O Hf Hf O O O O Hf Hf Hf O O O O Zr O O O Zr Zr Zr O O O O O Zr O O Zr O O O O Hg Hg", "tags": "1110110010101001010011110011100110001110111001110010000001111010000001102221222211111211211112222121222122122211211222111121112111222122112121211111111111111111111111", "positions_angstrom": [[0.466, 8.59, 10.811], [7.678, 6.691, 12.371], [8.724, 6.096, 11.294], [8.092, 8.083, 7.797], [0.155, 2.792, 9.12], [6.382, 7.244, 11.603], [3.524, 4.917, 7.823], [3.116, 3.634, 6.878], [9.762, 7.914, 9.894], [4.098, 6.416, 5.331], [2.784, 5.63, 11.64], [0.769, 2.7, 5.902], [6.472, 7.846, 17.319], [2.774, 8.664, 6.301], [2.64, 6.227, 7.464], [7.446, 1.269, 9.833], [5.498, 5.743, 5.963], [10.338, 4.242, 9.906], [1.29, 6.825, 5.375], [4.812, 10.078, 5.895], [1.734, 8.995, 9.86], [3.704, 4.476, 11.017], [8.455, 7.576, 13.5], [3.516, 0.334, 10.746], [6.309, 0.128, 6.089], [5.06, 5.32, 7.47], [4.321, 8.37, 10.164], [5.063, 4.5, 11.931], [3.589, 4.683, 9.408], [6.863, 2.955, 7.532], [2.055, 2.389, 6.858], [5.086, 2.009, 9.237], [7.778, 2.745, 13.734], [10.346, 6.828, 7.716], [1.585, 2.335, 8.416], [8.13, 5.674, 8.81], [10.096, 2.192, 12.473], [6.857, 0.681, 11.25], [1.031, 7.746, 12.08], [6.619, 6.899, 5.907], [9.792, 0.94, 11.468], [10.475, 9.988, 11.544], [3.306, 2.877, 11.131], [3.594, 10.123, 8.33], [2.75, 7.057, 6.07], [8.225, 3.673, 11.214], [8.27, 0.589, 12.014], [6.212, 9.715, 11.341], [6.418, 1.572, 5.33], [9.166, 7.465, 5.475], [5.633, 1.645, 11.734], [3.431, 10.082, 6.724], [10.021, 4.987, 5.965], [7.791, 7.989, 6.19], [2.642, 0.963, 6.36], [6.151, 4.342, 5.356], [6.517, 0.387, 7.674], [8.898, 3.308, 12.694], [7.482, 7.146, 16.234], [3.253, 9.546, 9.782], [4.349, 1.728, 10.681], [9.66, 3.036, 7.885], [8.83, 4.867, 10.235], [9.029, 7.041, 8.636], [10.364, 6.546, 6.105], [6.956, 3.012, 5.899], [6.589, 1.735, 8.56], [8.534, 3.008, 5.503], [9.867, 3.431, 6.31], [10.179, 1.54, 10.013], [5.25, 8.416, 11.505], [7.341, 9.453, 5.637], [5.975, 7.364, 23.664], [8.367, 9.113, 21.657], [3.167, 0.363, 23.612], [5.844, 3.709, 17.423], [5.646, 2.114, 21.853], [9.784, 0.36, 22.142], [5.974, 0.364, 23.664], [3.117, 9.115, 21.655], [3.375, 5.812, 16.028], [10.081, 5.783, 18.144], [1.745, 4.421, 16.561], [3.029, 2.124, 19.503], [2.943, 2.187, 15.984], [7.118, 9.113, 23.242], [2.251, 6.693, 17.877], [8.301, 1.982, 19.611], [4.533, 7.364, 22.137], [4.211, 7.186, 20.012], [8.295, 9.043, 19.407], [2.235, 5.361, 14.207], [1.527, 9.372, 17.046], [5.646, 5.613, 21.852], [3.117, 2.115, 21.655], [0.725, 0.36, 23.668], [3.117, 5.617, 21.655], [4.941, 7.673, 16.746], [8.415, 3.865, 23.616], [8.486, 5.724, 19.456], [1.87, 5.611, 23.242], [5.974, 3.865, 23.666], [0.395, 9.112, 21.854], [4.204, 2.227, 17.791], [7.12, 5.613, 23.242], [1.87, 2.111, 23.242], [10.28, 6.532, 15.544], [7.119, 2.113, 23.243], [0.725, 3.862, 23.67], [3.165, 3.864, 23.61], [6.593, 1.76, 16.633], [9.416, 7.445, 20.097], [8.366, 2.115, 21.658], [0.748, 4.235, 14.724], [4.47, 0.718, 20.006], [3.166, 7.364, 23.613], [9.782, 7.361, 22.142], [4.534, 3.865, 22.138], [7.163, 0.227, 19.713], [9.468, 1.969, 17.879], [9.416, 3.82, 19.878], [3.301, 5.51, 19.43], [0.394, 5.612, 21.856], [6.528, 2.522, 18.994], [2.521, 7.582, 15.261], [9.76, 8.953, 17.954], [0.394, 2.112, 21.857], [5.711, 0.636, 18.333], [4.388, 5.127, 17.707], [9.574, 3.902, 16.032], [0.726, 7.361, 23.667], [1.871, 9.11, 23.241], [9.782, 3.861, 22.143], [1.775, 0.442, 19.567], [8.416, 7.364, 23.617], [8.416, 0.362, 23.615], [4.26, 3.834, 20.046], [0.516, 7.431, 17.156], [4.534, 0.365, 22.139], [0.408, 0.282, 18.184], [5.645, 9.114, 21.852], [9.634, 0.296, 19.898], [8.366, 5.616, 21.657], [1.538, 1.941, 17.52], [5.531, 4.409, 13.888], [6.912, 4.274, 15.679], [1.547, 2.498, 14.626], [4.198, 8.291, 12.728], [3.419, 9.196, 16.177], [8.264, 2.237, 15.696], [0.282, 3.779, 17.991], [9.666, 4.546, 13.443], [7.235, 5.512, 13.424], [9.153, 0.542, 15.324], [4.674, 6.024, 14.45], [4.311, 3.627, 15.457], [2.626, 7.012, 13.032], [4.161, 9.97, 17.801], [3.516, 0.439, 15.293], [8.392, 5.745, 15.203], [1.78, 3.944, 19.33], [6.843, 9.43, 17.592], [7.292, 4.805, 18.228], [7.131, 7.358, 18.819], [8.812, 9.373, 14.329], [3.066, 8.985, 19.452]]}, "structure_after_r2SCAN": {"cell_angstrom": [10.5, 10.5, 29.0], "elements": "Si Si O O Si O Si O O O O O Si O O O Si O O O O Si O O Si O O O O O Si O O O O O O Si O O Si O O O Si O O O O O O Si O Si O O O Si O Si Si O Si Si Si Si Si O Si O Si O O O O Hf O Hf O O Hf O O Hf Hf Hf O Hf Hf O Hf O O O O O O O O Hf Hf O O O Hf Hf O Hf O O O O O Hf O O Hf Hf O O O Hf O O O O O Hf O O O Hf Hf O O O O Hf Hf Hf O O O O Zr O O O Zr Zr Zr O O O O O Zr O O Zr O O O O Hg Hg", "tags": "1110110010101001010011110011100110001110111001110010000001111010000001102221222211111211211112222121222122122211211222111121112111222122112121211111111111111111111111", "positions_angstrom": [[0.472, 8.557, 10.765], [7.644, 6.637, 12.26], [8.756, 6.046, 11.253], [8.092, 8.083, 7.797], [0.154, 2.763, 9.114], [6.377, 7.167, 11.436], [3.524, 4.917, 7.823], [3.116, 3.634, 6.878], [9.733, 7.917, 9.886], [4.098, 6.416, 5.331], [2.845, 5.548, 11.549], [0.769, 2.7, 5.902], [6.354, 7.727, 17.108], [2.774, 8.664, 6.301], [2.64, 6.227, 7.464], [7.462, 1.27, 9.816], [5.498, 5.743, 5.963], [10.348, 4.205, 9.912], [1.29, 6.825, 5.375], [4.812, 10.078, 5.895], [1.706, 8.968, 9.779], [3.729, 4.364, 10.954], [8.389, 7.529, 13.392], [3.512, 0.243, 10.753], [6.309, 0.128, 6.089], [5.06, 5.32, 7.47], [4.274, 8.28, 10.076], [5.133, 4.366, 11.767], [3.578, 4.567, 9.364], [6.863, 2.955, 7.532], [2.055, 2.389, 6.858], [5.085, 1.965, 9.251], [7.662, 2.666, 13.563], [10.346, 6.828, 7.716], [1.585, 2.335, 8.416], [8.13, 5.674, 8.81], [10.006, 2.154, 12.383], [6.857, 0.598, 11.184], [1.06, 7.677, 11.987], [6.619, 6.899, 5.907], [9.781, 0.866, 11.408], [10.522, 9.95, 11.526], [3.292, 2.781, 11.131], [3.594, 10.123, 8.33], [2.75, 7.057, 6.07], [8.146, 3.636, 11.075], [8.269, 0.445, 11.94], [6.209, 9.636, 11.162], [6.418, 1.572, 5.33], [9.166, 7.465, 5.475], [5.63, 1.524, 11.733], [3.431, 10.082, 6.724], [10.021, 4.987, 5.965], [7.791, 7.989, 6.19], [2.642, 0.963, 6.36], [6.151, 4.342, 5.356], [6.517, 0.387, 7.674], [8.788, 3.25, 12.553], [7.391, 7.032, 16.053], [3.23, 9.493, 9.749], [4.345, 1.636, 10.685], [9.66, 3.036, 7.885], [8.83, 4.836, 10.178], [9.029, 7.041, 8.636], [10.364, 6.546, 6.105], [6.956, 3.012, 5.899], [6.589, 1.735, 8.56], [8.534, 3.008, 5.503], [9.867, 3.431, 6.31], [10.178, 1.475, 9.958], [5.251, 8.345, 11.381], [7.341, 9.453, 5.637], [5.838, 7.247, 23.411], [8.23, 8.996, 21.404], [3.03, 0.246, 23.359], [5.718, 3.59, 17.223], [5.509, 1.997, 21.6], [9.647, 0.243, 21.89], [5.837, 0.247, 23.412], [2.98, 8.997, 21.402], [3.272, 5.689, 15.816], [9.936, 5.656, 17.898], [1.658, 4.279, 16.328], [2.907, 1.999, 19.263], [2.848, 2.084, 15.753], [6.981, 8.996, 22.989], [2.115, 6.553, 17.658], [8.182, 1.863, 19.368], [4.396, 7.246, 21.885], [4.095, 7.072, 19.757], [8.177, 8.935, 19.169], [2.146, 5.262, 14.013], [1.416, 9.246, 16.791], [5.509, 5.496, 21.599], [2.98, 1.998, 21.402], [0.588, 0.243, 23.415], [2.98, 5.5, 21.403], [4.833, 7.546, 16.525], [8.278, 3.747, 23.364], [8.366, 5.612, 19.226], [1.733, 5.494, 22.99], [5.837, 3.748, 23.413], [0.258, 8.995, 21.602], [4.079, 2.105, 17.56], [6.982, 5.496, 22.99], [1.733, 1.994, 22.99], [10.21, 6.452, 15.344], [6.982, 1.995, 22.99], [0.588, 3.744, 23.418], [3.028, 3.746, 23.358], [6.483, 1.632, 16.409], [9.307, 7.338, 19.841], [8.23, 1.997, 21.405], [0.682, 4.114, 14.49], [4.342, 0.601, 19.762], [3.03, 7.247, 23.361], [9.645, 7.244, 21.89], [4.396, 3.747, 21.886], [7.045, 0.113, 19.478], [9.334, 1.873, 17.627], [9.294, 3.702, 19.633], [3.183, 5.389, 19.195], [0.258, 5.494, 21.603], [6.405, 2.389, 18.763], [2.471, 7.472, 15.041], [9.63, 8.849, 17.704], [0.257, 1.995, 21.605], [5.595, 0.511, 18.103], [4.268, 5.004, 17.482], [9.504, 3.799, 15.827], [0.589, 7.244, 23.414], [1.734, 8.993, 22.989], [9.645, 3.744, 21.891], [1.656, 0.302, 19.278], [8.279, 7.247, 23.364], [8.279, 0.245, 23.362], [4.146, 3.712, 19.794], [0.39, 7.323, 16.965], [4.397, 0.248, 21.887], [0.282, 0.168, 17.905], [5.508, 8.997, 21.599], [9.516, 0.188, 19.635], [8.23, 5.498, 21.405], [1.402, 1.827, 17.258], [5.507, 4.282, 13.742], [6.839, 4.161, 15.515], [1.491, 2.394, 14.363], [4.252, 8.243, 12.643], [3.331, 9.106, 15.932], [8.173, 2.138, 15.541], [0.172, 3.661, 17.755], [9.549, 4.486, 13.301], [7.168, 5.461, 13.294], [9.13, 0.474, 15.179], [4.574, 5.895, 14.226], [4.241, 3.5, 15.249], [2.672, 6.941, 12.914], [4.037, 9.847, 17.576], [3.433, 0.348, 15.064], [8.34, 5.64, 15.051], [1.665, 3.814, 19.092], [6.719, 9.314, 17.355], [7.134, 4.699, 18.048], [7.0, 7.252, 18.61], [8.767, 9.295, 14.233], [2.914, 8.845, 19.202]]}, "run_times": ["melt and quench of 2 cells with the learned potential PET-MAD, 64 runs (166 atoms): 2,075 to 6,027 s each on 4 vCPUs (AMD EPYC, Intel Xeon).", "r²SCAN relaxation, 120 runs (166 atoms): 161 to 1,134 s each on 16 vCPUs (AMD EPYC, Intel Xeon).", "HSE06 single point, 3 runs (166 atoms): 475 to 554 s each on 16 vCPUs (AMD EPYC)."]}